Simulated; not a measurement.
{"conductor": "OsAl (CsCl type)", "grain_boundary": "asymmetric 48.9° boundary (1 -4 0)/(-10 -2 7) (Σ51)", "series": ["Asymmetric high-angle grain boundaries in OsAl (CsCl type)", "The asymmetric 48.9° boundary (1 -4 0)/(-10 -2 7) (Σ51) in cubic conductors"], "method_of_the_energies": "Plane-wave PAW DFT in our DFT code, at 0 K, without vibrations or spin–orbit coupling. The periodic cell has 242 atoms, and two boundaries about 15 Å apart, which an inversion makes alike. r²SCAN relaxed its atoms (to 0.015 eV/Å, on a coarser mesh, and without the program's test for saddles) and its third vector. The energies are single points on a mesh of 18 k-points in the whole zone, in a single layer along the normal, with a Gaussian smearing of 0.15 eV extrapolated to none, and with the search for lower electronic states on. Those in PBEsol and RPBE are on r²SCAN's structures, scaled evenly to each method's own bulk volume. The plane waves fade out smoothly around 540 eV in r²SCAN, 450 eV in PBEsol and 450 eV in RPBE. The boundary's energy is the excess over the perfect crystal, on the same k-points in the plane, so that much of their error cancels.", "method_of_the_resistance": "Landauer transmission at zero bias between two semi-infinite perfect crystals, from plane-wave PAW DFT in our DFT code, in r²SCAN, PBEsol, LAK (the meta-GGA of Lebeda, Aschebrock and Kümmel) and PBEsol+SOC (with spin–orbit coupling), all on one structure. The junction's potential comes from a slab of 370 atoms, with about 15 Å or more of each crystal, k-points that span 38 Å or more, a Gaussian smearing of 0.1 eV and no search for lower electronic states. Each crystal's potential comes from a bulk run of its own. The plane waves fade out smoothly around 540 eV in r²SCAN, 330 eV in PBEsol, 570 eV in LAK and 330 eV in PBEsol+SOC. The conductance per area, G, is averaged over the electrons' energies at 300 K, with the atoms at rest, and is summed over 50 inequivalent k-points in r²SCAN, on a fixed mesh of 12×8. With G₁ and G₂ the perfect crystals' ballistic conductances, the specific resistance is 1/G − (1/G₁ + 1/G₂)/2, a formula that takes the arriving electrons' directions to be randomised. 1 fΩ m² is 10⁻¹⁵ Ω m². The junction is one boundary of the periodic cell, cut midway to the next on each side, and not relaxed again. The program's second, refined self-consistent run was left out.", "structure_found_by": "Learned potentials only proposed the structures. 4 independent searches, and one more from their best, made 10,043 trials on the learned NEP89 and PET-MAD-XS, many with annealing, that varied the grains' slide and the boundary's number of atoms, and exchanged unlike atoms, at the crystal's own composition. The learned PET-MAD ranked the best, and another learned potential annealed the lowest again. r²SCAN relaxed 17 candidates, and this is the lowest that ended soundly, as the relaxation's mesh ranked them. No larger repeat was tried, and the search kept the boundary to a layer about 10 Å thick.", "tests": "These tests began from our usual meshes, which have a single layer of k-points along the normal. We tested one randomly drawn high-angle boundary in each of nine conductors, in r²SCAN. Grains about 1.7 times as thick changed the energy by at most 3%. Outside MoSi2, they changed the resistance by 4% in Cu and by under 2% in the rest. In six, 18 Å of each crystal in place of 11, and a finer sum over k-points, each changed the resistance by under 1%. MoSi2's changed by 7% with a longer slab and by 2% with a finer sum. Searches twice as long, from other seeds, changed the energy by at most 1.9% for eight boundaries in elemental metals and eight in compounds, but two of their resistances by 5 and 9%. For one boundary each in CoAl, RhAl, IrAl, NiSi and NiSi2, 22 Å of each crystal in place of 15 changed the resistance by at most 0.4%, though a crystal's potential had strayed by up to 0.5 eV. On 15 ordered grain boundaries in 11 conductors, 25 Å of each crystal in the slab changed the resistance by at most 0.5%. As a second code, SIESTA with TBtrans repeated 21 of our smaller general boundaries and faults in PBEsol, on the same structures and by the same formula. Of those, 9 had guests, and all were drawn at random. Our DFT code's whole resistance differed from SIESTA's by a median 0.9%, and by at most 19%.", "lab_check": "We found no usable measurement of the resistance of a boundary or fault in such a compound. On elemental metals' clean boundaries this method missed its lab check, as in earlier studies, since real polycrystals resisted up to several times as much. These energies haven't been compared with measurements.", "geometry": {"chosen": "At random, from the boundaries with unlike planes on the two sides that fit a small periodic cell, are turned by over 15° and lie over 10° from a symmetric one, leaving out those near Σ3 to Σ11. It stands for a general boundary, but isn't a draw from a real film's.", "lower grain": {"plane": "(1 -4 0)", "along_x": "[0 0 -1]"}, "upper grain": {"plane": "(-10 -2 7)", "along_x": "[-1 -2 -2]"}, "disorientation_deg": 48.9, "that_smallest_equivalent_rotation's_axis_from_the_boundary's_normal_deg": 46, "sigma": 51, "largest_strain_of_either_grain_in_the_plane_percent": 0.0, "r²SCAN_lattice_constants_A": [2.998, 2.998, 2.998]}, "doubts": ["Some of these results are doubtful; see the notes after them."], "energy_J_m2": {"r²SCAN": 1.58, "PBEsol": 1.51, "RPBE": 1.36}, "resistance": {"r²SCAN": {"specific_resistance_fOhm_m2": 1.81, "conductance_per_fOhm_m2": 0.3904, "perfect_crystal's_ballistic_conductance_per_fOhm_m2": {"lower grain": 1.29, "upper grain": 1.36}, "percent_of_channels_reflected": {"lower grain": 69.7, "upper grain": 71.3}, "percent_that_must_reflect_for_want_of_a_channel_at_the_same_wavevector_of_this_cell": {"lower grain": 4.0, "upper grain": 9.0}, "change_in_the_resistance_on_every_other_k_point_percent": -0.2}, "PBEsol": {"specific_resistance_fOhm_m2": 1.72, "conductance_per_fOhm_m2": 0.4053, "perfect_crystal's_ballistic_conductance_per_fOhm_m2": {"lower grain": 1.29, "upper grain": 1.37}, "percent_of_channels_reflected": {"lower grain": 68.6, "upper grain": 70.4}, "percent_that_must_reflect_for_want_of_a_channel_at_the_same_wavevector_of_this_cell": {"lower grain": 4.0, "upper grain": 9.0}, "change_in_the_resistance_on_every_other_k_point_percent": -0.3}, "LAK": {"specific_resistance_fOhm_m2": 1.89, "conductance_per_fOhm_m2": 0.377, "perfect_crystal's_ballistic_conductance_per_fOhm_m2": {"lower grain": 1.28, "upper grain": 1.34}, "percent_of_channels_reflected": {"lower grain": 70.5, "upper grain": 72.0}, "percent_that_must_reflect_for_want_of_a_channel_at_the_same_wavevector_of_this_cell": {"lower grain": 4.0, "upper grain": 9.0}, "change_in_the_resistance_on_every_other_k_point_percent": -0.4}, "PBEsol+SOC": {"specific_resistance_fOhm_m2": 1.75, "conductance_per_fOhm_m2": 0.3899, "perfect_crystal's_ballistic_conductance_per_fOhm_m2": {"lower grain": 1.22, "upper grain": 1.24}, "percent_of_channels_reflected": {"lower grain": 67.9, "upper grain": 68.7}, "percent_that_must_reflect_for_want_of_a_channel_at_the_same_wavevector_of_this_cell": {"lower grain": 5.0, "upper grain": 7.0}, "change_in_the_resistance_on_every_other_k_point_percent": 0.6}}, "its_range_across_methods_as_percent_of_their_mean": 9.7, "resistivity_that_one_such_boundary_across_a_line_every_10_nm_would_add_uOhm_cm": {"r²SCAN": 18.1, "PBEsol": 17.2, "LAK": 18.9, "PBEsol+SOC": 17.5}, "resistance_over_that_of_a_wall_that_scatters_every_electron_at_random": {"r²SCAN": 2.4, "PBEsol": 2.3, "LAK": 2.5, "PBEsol+SOC": 2.2}, "copper_by_the_same_methods": {"of": "the same boundary", "specific_resistance_fOhm_m2": {"r²SCAN": 0.196, "PBEsol": 0.195, "LAK": 0.204}, "this_one's_over_that": {"r²SCAN": 9.2, "PBEsol": 8.8, "LAK": 9.3}}, "another_form_of_this_boundary": {"about": "In r²SCAN, the highest form on which one of the searches ended, as the relaxation's mesh ranked them.", "energy_J_m2": 1.65, "specific_resistance_fOhm_m2": 1.77}, "the_boundary": {"about": "In r²SCAN, against the perfect crystal with as many atoms. An atom is disturbed if its dozen or so nearest neighbours lie, as a root mean square, over 0.26 Å from their places on either side, where one of the wrong element counts as missing.", "repeat's_area_A2": 111.1, "excess_volume_A3_per_A2": 0.44, "disturbed_atoms_per_nm2": 49.5, "thickness_of_their_layer_A": 7.6, "change_in_pairs_within_2.8_A_per_nm2": {"Al–Al": 14.4, "Al–Os": -54.0, "Os–Os": 26.1}, "shortest_distances_A": {"Al–Al": {"here": 2.53, "in_the_bulk": 3.0}, "Al–Os": {"here": 2.38, "in_the_bulk": 2.6}, "Os–Os": {"here": 2.59, "in_the_bulk": 3.0}}, "roomiest_hole's_distance_to_its_atoms_A": {"here": 2.27, "in_the_bulk": 1.68}}, "structure": {"repeat_in_the_plane_A": [[8.9927, 0.0, 0.0], [0.0, 12.3593, 0.0]], "lower_crystal": {"fills_the_heights_below_A": -0.182, "vectors_A": [[-2.9976, 0.0, 0.0], [0.0, -12.3593, 0.0], [0.0, 2.9081, 0.727]], "atoms_A": [["Al", 5.995, 12.359, 0.0], ["Os", 4.496, 14.177, -1.091]]}, "atoms_between_A": [["Al", 5.992, -0.006, -0.007], ["Al", 0.0, 0.0, 0.0], ["Al", 3.0, 0.006, 0.007], ["Os", 1.507, 7.635, 0.365], ["Os", 7.479, 7.633, 0.369], ["Os", 4.504, 7.647, 0.377], ["Al", -0.006, 2.926, 0.738], ["Al", 5.992, 2.92, 0.738], ["Al", 3.004, 2.908, 0.745], ["Os", 7.502, 10.53, 1.061], ["Os", 1.495, 10.537, 1.065], ["Os", 4.496, 10.538, 1.081], ["Al", 0.012, 5.803, 1.424], ["Al", 5.973, 5.799, 1.445], ["Al", 3.009, 5.803, 1.45], ["Os", 7.491, 1.116, 1.815], ["Os", 1.486, 1.117, 1.833], ["Os", 4.501, 1.102, 1.839], ["Al", 8.976, 8.702, 2.155], ["Al", 3.016, 8.718, 2.19], ["Al", 6.003, 8.739, 2.21], ["Os", 1.479, 3.98, 2.552], ["Os", 7.508, 4.003, 2.562], ["Os", 4.507, 3.972, 2.568], ["Al", 6.056, 11.587, 2.861], ["Al", 2.964, 11.634, 2.876], ["Al", 8.968, 11.681, 2.889], ["Os", 7.522, 6.862, 3.237], ["Os", 1.483, 6.873, 3.259], ["Os", 4.486, 6.894, 3.264], ["Al", 2.967, 2.215, 3.682], ["Al", 6.044, 2.24, 3.69], ["Al", 8.966, 2.217, 3.742], ["Os", 1.457, 9.841, 3.919], ["Os", 7.56, 9.843, 4.017], ["Os", 4.503, 9.832, 4.081], ["Al", 3.02, 5.047, 4.289], ["Al", 6.014, 5.096, 4.343], ["Al", 8.973, 5.064, 4.406], ["Os", 4.551, 0.343, 4.578], ["Os", 1.445, 0.357, 4.757], ["Os", 7.473, 0.349, 4.79], ["Al", 6.076, 7.96, 4.908], ["Al", 2.883, 8.035, 5.001], ["Al", 0.001, 7.983, 5.02], ["Os", 7.405, 3.385, 5.628], ["Os", 1.542, 3.316, 5.645], ["Os", 4.499, 3.441, 5.711], ["Al", 2.961, 10.938, 5.72], ["Al", 5.994, 10.978, 5.857], ["Al", 0.088, 10.839, 5.899], ["Os", 1.672, 6.132, 6.124], ["Os", 4.539, 6.18, 6.2], ["Al", 3.138, 1.338, 6.268], ["Os", 7.339, 6.255, 6.362], ["Al", 5.922, 1.485, 6.429], ["Al", 8.822, 1.446, 6.573], ["Os", 4.55, 8.901, 6.684], ["Os", 7.34, 9.057, 6.838], ["Al", 8.976, 4.588, 7.211], ["Al", 0.348, 7.577, 7.585], ["Os", 1.73, 12.108, 7.696], ["Os", 3.168, 4.576, 7.701], ["Os", 5.792, 4.587, 7.835], ["Al", 1.663, 2.428, 8.008], ["Os", 3.04, 7.207, 8.089], ["Al", 2.697, 9.801, 8.092], ["Al", 7.625, 11.627, 8.111], ["Os", 5.749, 7.219, 8.264], ["Al", 4.28, 12.081, 8.275], ["Os", 4.295, 2.238, 8.306], ["Os", 5.675, 10.1, 8.697], ["Al", 6.637, 1.841, 9.02], ["Os", 7.982, 6.09, 9.148], ["Al", 7.818, 8.81, 9.286], ["Os", 0.011, 1.135, 9.402], ["Al", 8.634, 3.676, 9.627], ["Os", 1.294, 8.442, 9.737], ["Al", 0.72, 10.989, 9.807], ["Al", 1.543, 5.886, 9.837], ["Os", 2.242, 3.487, 10.058], ["Os", 4.164, 5.672, 10.09], ["Al", 2.596, 0.916, 10.132], ["Os", 3.174, 10.772, 10.3], ["Al", 3.792, 8.269, 10.385], ["Al", 4.711, 3.118, 10.648], ["Os", 5.099, 0.507, 10.65], ["Os", 6.18, 7.758, 10.875], ["Al", 6.592, 5.197, 11.061], ["Al", 5.616, 10.347, 11.123], ["Os", 7.15, 2.641, 11.323], ["Al", 7.599, 0.1, 11.337], ["Os", 8.137, 9.93, 11.488], ["Al", 8.656, 7.374, 11.547], ["Os", 0.154, 4.872, 11.723], ["Al", 0.654, 2.313, 11.82], ["Os", 1.126, 12.169, 11.986], ["Al", 1.65, 9.626, 12.088], ["Os", 2.17, 7.079, 12.138], ["Al", 2.689, 4.579, 12.301], ["Os", 3.134, 2.005, 12.415], ["Al", 3.651, 11.823, 12.594], ["Al", 4.654, 6.688, 12.71], ["Os", 4.121, 9.229, 12.738], ["Os", 5.163, 4.169, 12.891], ["Al", 5.588, 1.585, 13.036], ["Os", 6.166, 11.444, 13.245], ["Al", 6.628, 8.87, 13.301], ["Os", 7.141, 6.347, 13.365], ["Al", 7.65, 3.821, 13.551], ["Os", 8.129, 1.239, 13.66], ["Al", 8.649, 11.056, 13.797], ["Os", 0.152, 8.519, 13.882], ["Al", 0.661, 6.0, 14.002], ["Os", 1.153, 3.438, 14.128], ["Al", 1.651, 0.898, 14.26], ["Os", 2.146, 10.7, 14.39], ["Al", 2.623, 8.146, 14.519], ["Os", 3.165, 5.627, 14.585], ["Al", 3.644, 3.064, 14.687], ["Os", 4.145, 0.529, 14.883], ["Al", 4.632, 10.337, 15.023], ["Os", 5.144, 7.797, 15.103]], "upper_crystal": {"fills_the_heights_above_A": 15.164, "vectors_A": [[8.9927, 0.0, 0.0], [0.0, 12.3593, 0.0], [0.9992, -5.0891, 0.2423]], "atoms_A": [["Al", 7.642, 7.434, 15.709], ["Os", 5.144, 7.797, 15.103]]}}, "notes_on_the_results": {"doubts": ["Fewer than two of the independent searches ended on a form that r²SCAN puts within 0.03 J/m² of this one, so a lower one may well exist."]}, "run_times": ["r²SCAN relaxation of the bulk, in our DFT code (2 atoms): 8 s on one H100.", "search for the boundary's low forms, on the learned potentials NEP89, PET-MAD-XS and PET-MAD, 5 runs: 6,036 to 6,079 s each on 32 vCPUs (AMD EPYC, Intel Xeon).", "anneals by molecular dynamics, and relaxations with a learned potential, and not DFT, 3 runs (242 to 268 atoms): 735 to 828 s each on one shared H100.", "r²SCAN relaxation of a form of the boundary, in our DFT code, 17 runs (242 to 268 atoms): 14 to 33 s each on one H100.", "r²SCAN single points of the grains' perfect crystals, in our DFT code, 2 runs (2 atoms): 12 to 21 s each on one H100.", "r²SCAN single point of the bicrystal, in our DFT code, 2 runs (242 to 248 atoms): 120 to 122 s each on one H100.", "PBEsol relaxation of the bulk, in our DFT code (2 atoms): 8 s on 16 vCPUs (Intel Xeon).", "PBEsol single point of the bicrystal, in our DFT code (242 atoms): 47 s on one H100.", "PBEsol single points of the grains' perfect crystals, in our DFT code (2 atoms): 11 s on one H100.", "RPBE relaxation of the bulk, in our DFT code (2 atoms): 9 s on 16 vCPUs (Intel Xeon).", "RPBE single point of the bicrystal, in our DFT code (242 atoms): 49 s on one H100.", "RPBE single points of the grains' perfect crystals, in our DFT code (2 atoms): 12 s on one H100.", "r²SCAN transmission in our DFT code, 2 runs (370 to 373 atoms): 247 to 277 s each on one H100.", "PBEsol transmission in our DFT code (370 atoms): 179 s on one H100.", "LAK transmission in our DFT code (370 atoms): 302 s on one H100.", "PBEsol+SOC transmission in our DFT code (370 atoms): 1,404 s on one H100."]}